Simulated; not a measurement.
{"formula": "KSrBO3", "space_group": "P6_3/mmc", "property": "Bader charges", "method": {"name": "r²SCAN, with Bader's analysis of the density", "program": "our DFT code", "known_error": "In our tests on over 100 crystals, our DFT code's and VASP's mean charges of an element differed by 0.01 e in the median, and by about 0.3 e at most, in perchlorates, where our DFT code's match a calculation with all the electrons."}, "notes": ["A Bader charge is not an oxidation state: in a salt it's usually smaller, and in an alloy it also counts how the atoms share the space.", "Our own script averages the atoms' charges, and gives any maximum of the density on a bond between two like atoms of a non-metal or metalloid to those atoms.", "The remaining notes are on the crystal's structure and ground state.", "The gap in r²SCAN is typically 20 to 30% too narrow, by our tests."], "values": {"mean_charges_e": {"K": 0.84, "Sr": 1.63, "B": 2.39, "O": -1.62}, "mean_basin_volumes_Å3": {"K": 19.6, "Sr": 16.9, "B": 1.7, "O": 17.8}}, "structure": {"cell": {"a": 5.619, "c": 6.705}, "sites": [["K", "2c", "1/3", "2/3", 0.25], ["Sr", "2a", 0, 0, 0], ["B", "2d", "1/3", "2/3", 0.75], ["O", "6h", 0.8091, 0.6182, 0.25]], "relaxed_in": "r²SCAN", "starting_structure": "a calculated one from the Alexandria database"}, "ground_state": {"method": "r²SCAN", "program": "our DFT code", "energy_above_hull_meV_per_atom": 17, "magnetic_order": "none"}, "run_times": {"this_property": ["Our DFT code, r²SCAN single point with Bader charges (12 atoms, 294 k-points): 20 s on 4 vCPUs (Intel Xeon)."]}}